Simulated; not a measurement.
{"formula": "MnCo2PtN", "space_group": "P4/mmm", "property": "orbital make-up of the electronic states", "method": {"name": "r²SCAN, with Löwdin's projections of the states", "program": "our DFT code", "known_error": "In our tests on 61 crystals, our DFT code and VASP agreed within 0.05 eV on a centre and 1 point on a share nine times in ten, but another choice of orbitals often changes a share by 10 to 60% of itself, and typically moves a centre by 0.1 eV, or by 0.3 for an early metal's d and 0.7 for a metal's p."}, "notes": ["Our DFT code projects the states on free atoms' orbitals, made orthogonal by Löwdin's method, and our own script averages over energy, so counts and shares are approximate.", "A shell's centre is the mean energy of the middle 80% of its filled states, over all its element's atoms, and its marks are the means around their 10% and 90% points. Its count includes its share of the bonds, so a formally empty shell has one too.", "What a shell has below the lowest energy that is counted, as in the 2s bands of N, O and F, is left out, so its count can be short.", "Energies are from the Fermi level, and states are counted down to −12 eV. A shell may have gaps between its marks, so its centre is a mean and needn't be a level. Weight in a distant band can pull a mark far out, and the centre too.", "Densities of states are of both spins, and are converged to about 5%, except beside narrow peaks and in dips. Those at the Fermi level are averaged over about 0.1 eV, so beside a steep edge they take in its tail.", "The rest of the states lies in shells that aren't named, such as most elements' outer s, or in no orbital, as between the atoms. Most metals' empty p shells aren't projected on, so their neighbours' counts and shares take in part of that weight.", "These states are calculated without spin–orbit coupling, which would split Pt 5d.", "The remaining notes are on the crystal's structure and ground state.", "r²SCAN can give a metal moments that are too large, or that the real one lacks, and can choose the wrong order."], "structure": {"cell": {"a": 3.777, "c": 3.978}, "sites": [["Mn", "1a", 0, 0, 0], ["Co", "2e", 0, 0.5, 0.5], ["Pt", "1c", 0.5, 0.5, 0], ["N", "1b", 0, 0, 0.5]], "relaxed_in": "r²SCAN", "starting_structure": "a calculated one from the Alexandria database"}, "values": {"filled_shells": {"Mn 3d": {"electrons_per_atom": 5.5, "centre_eV": -2.87, "lower_mark_eV": -5.6, "upper_mark_eV": -0.9}, "Co 3d": {"electrons_per_atom": 7.6, "centre_eV": -2.47, "lower_mark_eV": -5.3, "upper_mark_eV": -0.7}, "Pt 5d": {"electrons_per_atom": 9.2, "centre_eV": -3.16, "lower_mark_eV": -4.9, "upper_mark_eV": -1.1}, "N 2p": {"electrons_per_atom": 4.4, "centre_eV": -6.43, "lower_mark_eV": -8.1, "upper_mark_eV": -2.3}}, "states_at_the_fermi_level_per_eV_per_atom": 0.52, "mean_states_per_eV_per_atom_in_ranges_from_the_fermi_level": {"−1.5 to 0 eV": 1.17, "−0.3 to 0 eV": 0.55, "0 to 0.3 eV": 0.47, "0 to 1.5 eV": 0.54}, "shares_at_the_fermi_level_percent": {"Co 3d": 65, "Mn 3d": 11, "Pt 5d": 11, "N 2p": 7, "the rest": 6}, "states_at_the_fermi_level_per_eV_per_atom_of_its_element": {"Mn 3d": 0.28, "Co 3d": 0.85, "Pt 5d": 0.28, "N 2p": 0.18}}, "ground_state": {"method": "r²SCAN", "program": "our DFT code", "energy_above_hull_meV_per_atom": 40, "magnetic_order": "ferromagnetic"}, "notes_on_the_results": {"notes": ["Within 1.5 eV of the Fermi level the density of states, per eV and atom and averaged over about 0.1 eV, is highest (1.93) at −1.20 eV. It stays above half of that from −2.18 to −0.53 eV, which reaches beyond those 1.5 eV. Within 1.5 eV of the Fermi level it is lowest (0.41) at +0.50 eV."]}, "run_times": {"this_property": ["Our DFT code, r²SCAN single point with density of states (5 atoms, 900 k-points, 17×17×17 k-mesh for the density of states, spin-polarised): 19 s on 16 vCPUs (AMD EPYC)."]}}